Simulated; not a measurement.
{"material": "amorphous Si₄₄Ge₁₉Te₃₇", "nominal_atomic_percent": {"Ge": 19.0, "Si": 44.0, "Te": 37.0}, "how_its_cells_were_made": "A learned potential (a NEP) cooled 6 melts of about 100 atoms (starting temperature 1200 K) at 0.7 K/ps, under 0.3 GPa, and another, PET-MAD, annealed them. VASP, in r²SCAN+rVV10 without spin, then relaxed each glass's atoms and volume at 0 K. The melts were cooled under a load, which was chosen to bring six trial glasses near their measured densities. So fast a quench leaves more disorder than a real glass has, and the composition may really crystallise or unmix.", "cell": "Number 6 of 6. One cell's values scatter about the glass's.", "atoms_in_the_cell": {"Ge": 19, "Si": 44, "Te": 37}, "structure": {"method": "A learned potential's quench, last relaxed in r²SCAN+rVV10 by our DFT code.", "cubic_cell_side_angstrom": 14.2, "positions_angstrom": {"Ge": [[12.85, 3.99, 0.14], [11.84, 12.02, 9.21], [8.76, 5.52, 5.35], [0.22, 12.39, 2.46], [0.86, 11.2, 0.34], [9.46, 11.73, 9.88], [7.85, 4.07, 1.84], [13.72, 11.07, 4.64], [3.87, 9.38, 12.44], [10.34, 0.69, 4.78], [9.33, 11.45, 12.37], [2.29, 13.41, 3.13], [3.2, 7.08, 13.07], [12.11, 13.34, 7.16], [10.33, 13.77, 12.71], [2.97, 8.47, 2.13], [8.46, 6.08, 0.44], [11.02, 5.16, 13.01], [9.29, 0.37, 2.42]], "Si": [[0.79, 8.94, 1.1], [8.63, 9.51, 9.41], [3.35, 2.84, 9.09], [9.39, 1.85, 13.05], [1.43, 4.06, 4.25], [0.43, 9.71, 10.91], [4.97, 4.93, 4.35], [0.03, 2.3, 4.89], [1.57, 0.51, 5.03], [12.34, 1.71, 3.56], [3.63, 1.41, 5.71], [2.74, 9.74, 10.37], [2.71, 7.89, 4.4], [5.48, 1.05, 2.14], [1.93, 4.14, 1.98], [1.54, 6.17, 8.39], [2.17, 4.06, 7.53], [0.87, 6.34, 4.72], [11.44, 5.3, 3.47], [13.51, 7.96, 12.1], [4.17, 4.75, 2.11], [3.32, 3.08, 12.76], [3.86, 11.69, 3.77], [3.2, 11.12, 14.12], [13.18, 0.21, 1.93], [3.34, 3.7, 5.53], [6.0, 11.83, 9.55], [0.27, 5.51, 1.08], [3.15, 5.17, 11.61], [13.73, 11.23, 12.5], [4.38, 10.43, 1.82], [6.55, 9.78, 0.93], [5.74, 3.19, 1.29], [0.83, 7.21, 13.75], [4.22, 6.77, 1.01], [5.66, 3.15, 13.19], [11.51, 3.38, 2.06], [13.47, 6.46, 3.02], [6.27, 9.61, 12.74], [7.22, 4.13, 4.18], [2.19, 2.32, 0.56], [9.49, 2.43, 1.21], [3.36, 0.44, 1.37], [5.47, 0.74, 4.46]], "Te": [[11.12, 13.12, 1.02], [7.84, 13.4, 8.61], [8.8, 10.45, 1.58], [6.62, 12.06, 12.09], [0.77, 5.29, 10.65], [4.91, 7.21, 5.43], [4.97, 4.56, 9.92], [14.13, 2.76, 7.42], [6.51, 7.45, 1.86], [11.0, 4.25, 5.74], [7.07, 1.43, 12.01], [11.8, 6.59, 10.87], [3.42, 12.04, 9.44], [11.04, 12.22, 5.03], [10.02, 8.06, 7.92], [6.34, 9.62, 8.41], [12.88, 8.87, 2.53], [0.56, 13.02, 6.67], [8.33, 8.39, 11.75], [5.83, 12.5, 5.15], [9.75, 7.23, 3.61], [7.38, 2.03, 5.55], [3.6, 13.48, 13.32], [11.82, 9.73, 13.07], [2.28, 1.59, 10.99], [4.56, 0.94, 8.0], [6.78, 5.37, 12.63], [14.07, 1.49, 14.0], [10.82, 1.14, 7.94], [7.11, 13.44, 1.38], [12.87, 13.4, 11.28], [2.47, 10.22, 5.42], [13.38, 9.96, 8.72], [13.83, 6.85, 6.88], [7.92, 6.28, 7.68], [3.36, 7.91, 8.69], [10.64, 3.17, 11.33]]}}, "density": {"method": "The volume that VASP's r²SCAN+rVV10 gave after the learned potential's quench.", "known_error": "It was about 4% under the measured density in 32 chalcogenide glasses and films.", "g_per_cm3": 4.25}, "thermal_conductivity": {"method": "Calculated by the harmonic theory of Allen and Feldman, in r²SCAN+rVV10 without spin, by our plane-wave PAW DFT code. That relaxed the cell's atoms again at its volume, to 0.003 eV/Å, and found its force constants by perturbation theory, at 300 eV and Γ. They were interpolated to 4×4×4 wavevectors, with the long-ranged forces of the Born charges. A mode's diffusivity sums its couplings to the others by the heat flux, and we gave that sum's delta function a Gaussian's standard deviation of 0.53 meV, which is four spacings of the lower half of the modes. The modes have Bose–Einstein statistics, and the structure is frozen at every temperature. Anharmonicity, the long free paths of sound waves, any electrons' heat and a film's interfaces are left out.", "known_error": "It usually reads low, and it failed its check on changes. For about 35 chalcogenide glasses and films at room temperature, it gave a median of about 0.75 of the measured value, and 0.6 to 1.15 for eight in ten. Most bulk selenides read about 0.7, as did Ge₂Sb₂Te₅, the best-measured film, while one laboratory's films and two Te-rich glasses mostly read high. It followed the changes among bulk Ge–Ga–Se glasses, but among like tellurides it did worse than assuming none. Other temperatures are unchecked, and many such glasses soften or crystallise below 600 K.", "at_300_k_w_per_m_k": 0.168, "along_x_y_and_z_at_300_k_w_per_m_k": [0.177, 0.176, 0.151], "by_temperature_w_per_m_k": {"100 K": 0.143, "150 K": 0.156, "200 K": 0.162, "250 K": 0.166, "300 K": 0.168, "400 K": 0.171, "500 K": 0.172, "600 K": 0.173}}, "dielectric_response": {"method": "Perturbation theory in r²SCAN+rVV10 by our DFT code, on one shifted k-point, with the ions' part from the harmonic modes at Γ. One soft mode can dominate that part in a cell.", "known_error": "These weren't checked against measurements, and defect levels in a quenched cell's gap can inflate them. In 99 chalcogenide cells the electronic constant was a median 6% above that of a method in VASP, and the static one 9%. In this cell, the program warned that the k-points may be too few for this response.", "electronic_dielectric_constant": 13.1, "static_dielectric_constant": 16.8, "mean_born_charges_e": {"Ge": 0.86, "Si": 0.66, "Te": -1.23}}, "run_times": ["r²SCAN+rVV10 relaxation, perturbation theory with a field and Allen–Feldman sums in our DFT code (100 atoms): 668 s on 16 vCPUs (AMD EPYC)."]}